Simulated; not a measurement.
{"material": "amorphous SiO₂/largely crystalline HfO₂ with an oxide layer of 75% Ta and 25% Y", "family": "dipole layers between amorphous silica and largely crystalline hafnia", "design": {"dopant": "Ta", "codopant": "Y", "share": 25}, "added_cations_1e14_per_cm2": {"Ta": 5.44, "Y": 1.81}, "method": "Learned potentials made this structure. NEP89 quenched the two films, and PET-MAD relaxed them, and then, with every mass set to 25 u, melted the middle of the stack at 5000 K, held it at 3200 K for 4.5 ps, cooled it to 1400 K in 9 ps and then to 100 K, and relaxed it. r²SCAN at 500 eV (PAW, Γ point, dipole correction) then relaxed it for up to 12 steps, towards 0.12 eV/Å. Atoms tagged 0 stayed where the potentials put them, and those tagged 2 moved as one body. The undoped stacks' and crystalline oxides' values were calculated beforehand in the DFT code, with the same PAW files. A threshold shift is the vacuum step of a blank, which is the same stack with a layer of HfO₂, less this stack's.", "check_against_measurements": "This method missed its check: for six elements, differences between mean shifts were 0.32 V off, where 0.25 was allowed and predicting no change gives 0.44. That supports a large change's direction, and not its size. The other quantities are unchecked. Measured with Y alone, in other stacks: −0.14 V for 0.1 nm of its oxide, and −0.22 V for 0.7 nm (Zheng et al., IEEE Transactions on Electron Devices, 2022).", "limits": "There is no silicon channel, gate metal or fixed charge, and the layer was put at the interface by hand. The potentials have no explicit long-range electrostatics. PET-MAD's energies favour large dipoles more than r²SCAN's do, so it probably exaggerates differences between layers. The slab's free faces can set its gap. The melt's height is fixed by an assumed volume for each oxide, which the added thickness mostly repeats.", "note": "This is one small glass. Its step scatters from glass to glass by 0.6 to 1.2 V, depending on the layer, so only the mean of many is a prediction. A state's shares are as the DFT code divides it among the atoms, and another division would give other shares.", "zero_of_the_shifts": "The blank only adds HfO₂ to HfO₂, which should shift nothing, yet its vacuum step lies 0.26 ± 0.05 V from that of the stack with no layer, for an unknown cause. So the zero of these shifts is unsure by about that much, and those from the blank were mostly more negative than the measured ones. This layer's mean shift is negative from the blank and positive from the stack with no layer, so the calculation doesn't show which way it moves a threshold.", "threshold_shift_of_all_cells_V": {"mean": -0.207, "standard_error": 0.069, "cells": 126, "mean_from_the_stack_with_no_layer": 0.056}, "r2SCAN": {"vacuum_step_hafnia_less_silica_eV": -1.046, "slab_gap_eV": 4.007, "highest_filled_state_shares": {"Si": 0.01, "O": 0.96, "Hf": 0.01, "Ta": 0.01, "Y": 0.0}, "lowest_empty_state_shares": {"Si": 0.0, "O": 0.35, "Hf": 0.16, "Ta": 0.49, "Y": 0.0}, "threshold_shift_V": -1.096, "largest_force_left_eV_per_angstrom": 0.11, "dopants": {"Ta": {"effective_coordination_number": 5.31, "oxygen_bond_angstrom": 1.959, "share_of_its_oxygens_on_Si": 0.21, "share_of_its_oxygens_on_Hf": 0.66}, "Y": {"effective_coordination_number": 5.08, "oxygen_bond_angstrom": 2.29, "share_of_its_oxygens_on_Si": 0.1, "share_of_its_oxygens_on_Hf": 0.7}}, "Si_O_Si_bridges": 42, "oxygens_on_one_Si": 11, "O_O_bonds": 0}, "structure_from_the_learned_potentials": {"cell_angstrom": [10.5, 10.5, 30.0], "elements": "Si Si O O O Si O Si Si O O Si O O Si O O O O O O Si O O Si Si Si Si O O O Si O O O O Si O Si O O O O O Si O O O Si O O Si O Si O O Si O O O Si O Si O O O O O Si O Si O Hf O Hf O O O O O O O O O Hf Hf Hf Hf O O O O O O O Hf Hf Hf O O O O O Hf Hf O O O O Hf O Hf O O O Hf O Hf Hf O Hf O O Hf O O O O Hf Hf Hf O Hf O O O O O Hf O Hf O O O Ta O Y Ta O Y O Ta O O O Ta O O Ta O Ta O O O O O O O O O", "tags": "11010011101110000100101101000010011000100000001101111100010111110011101111111111112121212122211211222122222122221212212212121221212111212111122211111111111111111111111111", "positions_angstrom": [[9.668, 5.01, 12.985], [5.755, 7.571, 9.721], [6.332, 1.3, 5.382], [2.888, 5.691, 12.784], [5.314, 8.679, 8.59], [4.929, 1.329, 6.236], [4.846, 2.389, 10.963], [8.029, 4.885, 10.493], [8.944, 2.328, 11.879], [9.841, 3.925, 7.109], [6.598, 4.447, 11.139], [8.981, 1.063, 14.603], [6.368, 8.238, 15.873], [1.359, 10.039, 5.629], [8.41, 9.022, 7.576], [3.289, 8.158, 5.809], [5.456, 6.79, 6.605], [1.495, 3.623, 11.646], [3.045, 9.826, 7.822], [9.927, 9.384, 7.147], [4.529, 6.638, 10.204], [8.284, 3.799, 7.571], [2.34, 1.519, 10.424], [8.841, 2.288, 13.481], [10.483, 0.13, 6.274], [10.251, 9.049, 13.113], [7.74, 1.018, 6.156], [6.879, 6.454, 7.3], [4.402, 2.863, 6.316], [0.426, 1.409, 7.144], [10.272, 1.663, 11.259], [3.821, 6.833, 6.588], [3.861, 0.31, 5.546], [6.142, 2.838, 13.244], [8.183, 5.29, 13.419], [8.003, 7.577, 6.971], [0.567, 2.962, 7.536], [3.082, 6.84, 8.067], [1.053, 2.46, 10.603], [7.867, 2.301, 7.143], [8.279, 9.181, 9.168], [9.19, 0.723, 5.403], [6.716, 6.516, 8.919], [3.444, 5.372, 5.962], [4.472, 10.071, 8.595], [1.948, 3.514, 6.961], [7.567, 0.804, 15.308], [4.329, 10.437, 10.15], [2.856, 9.693, 6.192], [10.267, 7.982, 14.336], [9.175, 4.017, 11.538], [3.451, 5.835, 9.272], [6.714, 8.148, 10.904], [6.212, 2.913, 11.653], [8.104, 3.951, 9.163], [0.556, 2.949, 9.154], [3.469, 4.04, 6.911], [9.388, 8.62, 11.707], [7.447, 10.14, 6.938], [5.092, 5.211, 14.167], [3.537, 5.593, 14.295], [3.606, 0.669, 12.581], [1.744, 5.234, 11.754], [0.302, 5.89, 12.192], [3.98, 4.497, 8.416], [5.157, 0.792, 7.77], [2.178, 5.614, 10.23], [7.525, 1.987, 11.195], [3.784, 1.159, 11.057], [7.414, 4.981, 6.875], [8.339, 8.117, 10.573], [8.612, 6.419, 10.491], [7.522, 6.583, 20.381], [2.303, 7.766, 20.862], [9.518, 9.055, 19.016], [4.062, 7.823, 18.923], [0.738, 9.987, 20.04], [7.395, 8.231, 18.922], [9.117, 7.922, 17.112], [10.165, 1.537, 15.615], [4.109, 2.651, 18.847], [5.863, 2.644, 21.034], [2.312, 9.546, 24.609], [0.617, 7.736, 18.843], [2.31, 2.862, 23.084], [9.348, 4.134, 18.772], [5.809, 8.111, 23.089], [0.48, 8.161, 16.239], [4.06, 6.708, 22.603], [3.617, 5.148, 18.698], [9.311, 9.542, 24.614], [7.56, 9.23, 22.797], [2.309, 1.486, 24.556], [9.312, 7.935, 20.828], [0.264, 2.526, 18.969], [4.062, 0.197, 24.181], [2.298, 9.071, 19.018], [4.221, 1.498, 20.429], [2.31, 6.736, 24.559], [0.56, 9.229, 22.793], [0.563, 6.708, 22.602], [7.722, 5.64, 18.467], [0.56, 3.979, 22.791], [5.81, 2.863, 23.084], [7.561, 0.195, 24.182], [2.308, 4.294, 24.61], [7.559, 6.71, 22.603], [2.268, 5.132, 20.794], [4.059, 1.458, 22.6], [7.561, 5.446, 24.182], [0.563, 1.458, 22.598], [9.31, 2.862, 23.083], [9.237, 5.389, 20.499], [5.812, 4.291, 24.613], [2.268, 2.318, 20.778], [4.06, 5.446, 24.184], [7.562, 1.458, 22.599], [5.554, 9.165, 19.387], [0.561, 5.445, 24.181], [9.311, 6.733, 24.556], [0.319, 1.328, 20.5], [4.061, 3.98, 22.796], [3.787, 10.098, 20.111], [9.31, 8.112, 23.088], [0.042, 10.0, 17.453], [4.064, 9.232, 22.792], [9.31, 1.482, 24.552], [5.089, 9.735, 17.444], [2.312, 8.112, 23.086], [2.242, 3.734, 19.091], [0.561, 0.197, 24.18], [5.828, 7.942, 20.995], [3.932, 6.32, 20.395], [8.833, 0.355, 19.929], [5.81, 9.54, 24.618], [9.235, 2.635, 21.027], [9.311, 4.292, 24.611], [7.586, 2.91, 18.966], [6.674, 4.251, 14.607], [5.428, 6.486, 17.272], [0.598, 6.406, 20.445], [5.812, 1.48, 24.551], [7.561, 3.98, 22.794], [5.808, 6.731, 24.559], [2.708, 10.308, 14.054], [2.642, 4.547, 15.107], [5.581, 0.896, 15.909], [7.394, 7.036, 16.911], [1.689, 3.002, 16.994], [5.63, 4.328, 18.203], [1.334, 9.482, 12.853], [4.425, 7.999, 16.525], [1.341, 9.875, 15.388], [3.62, 7.032, 15.073], [2.673, 1.35, 15.164], [0.801, 4.404, 15.859], [9.675, 4.111, 16.843], [4.187, 9.59, 14.937], [7.549, 1.758, 20.434], [0.866, 6.19, 16.227], [1.283, 1.006, 16.622], [2.367, 0.456, 18.027], [9.428, 10.345, 13.636], [5.957, 3.144, 16.19], [0.679, 5.061, 18.866], [7.6, 5.606, 15.844], [6.163, 0.515, 19.86], [0.031, 4.248, 14.119], [2.523, 8.345, 17.054], [5.799, 5.462, 20.278]]}, "structure_after_r2SCAN": {"cell_angstrom": [10.5, 10.5, 30.0], "elements": "Si Si O O O Si O Si Si O O Si O O Si O O O O O O Si O O Si Si Si Si O O O Si O O O O Si O Si O O O O O Si O O O Si O O Si O Si O O Si O O O Si O Si O O O O O Si O Si O Hf O Hf O O O O O O O O O Hf Hf Hf Hf O O O O O O O Hf Hf Hf O O O O O Hf Hf O O O O Hf O Hf O O O Hf O Hf Hf O Hf O O Hf O O O O Hf Hf Hf O Hf O O O O O Hf O Hf O O O Ta O Y Ta O Y O Ta O O O Ta O O Ta O Ta O O O O O O O O O", "tags": "11010011101110000100101101000010011000100000001101111100010111110011101111111111112121212122211211222122222122221212212212121221212111212111122211111111111111111111111111", "positions_angstrom": [[9.524, 5.148, 12.838], [5.719, 7.556, 9.717], [6.332, 1.3, 5.382], [2.737, 5.848, 12.642], [5.314, 8.679, 8.59], [4.929, 1.329, 6.236], [4.757, 2.444, 10.801], [7.949, 4.954, 10.431], [8.824, 2.41, 11.82], [9.841, 3.925, 7.109], [6.491, 4.519, 11.009], [8.722, 1.188, 14.527], [6.052, 8.417, 15.691], [1.359, 10.039, 5.629], [8.41, 9.022, 7.576], [3.289, 8.158, 5.809], [5.456, 6.79, 6.605], [1.42, 3.669, 11.63], [3.045, 9.826, 7.822], [9.927, 9.384, 7.147], [4.498, 6.62, 10.196], [8.284, 3.799, 7.571], [2.251, 1.514, 10.418], [8.634, 2.412, 13.412], [10.483, 0.13, 6.274], [10.089, 9.22, 13.027], [7.74, 1.018, 6.156], [6.879, 6.454, 7.3], [4.402, 2.863, 6.316], [0.426, 1.409, 7.144], [10.175, 1.73, 11.27], [3.821, 6.833, 6.588], [3.861, 0.31, 5.546], [5.956, 2.96, 13.102], [8.027, 5.457, 13.208], [8.003, 7.577, 6.971], [0.567, 2.962, 7.536], [3.082, 6.84, 8.067], [0.986, 2.478, 10.617], [7.867, 2.301, 7.143], [8.279, 9.181, 9.168], [9.19, 0.723, 5.403], [6.716, 6.516, 8.919], [3.444, 5.372, 5.962], [4.472, 10.071, 8.595], [1.948, 3.514, 6.961], [7.299, 0.92, 15.203], [4.277, 10.45, 10.145], [2.856, 9.693, 6.192], [10.133, 8.107, 14.191], [9.077, 4.079, 11.468], [3.424, 5.823, 9.259], [6.662, 8.156, 10.892], [6.101, 2.988, 11.518], [8.104, 3.951, 9.163], [0.556, 2.949, 9.154], [3.469, 4.04, 6.911], [9.286, 8.728, 11.65], [7.447, 10.14, 6.938], [4.898, 5.396, 14.011], [3.338, 5.756, 14.161], [3.552, 0.826, 12.557], [1.617, 5.292, 11.648], [0.181, 5.974, 12.027], [3.98, 4.497, 8.416], [5.157, 0.792, 7.77], [2.097, 5.6, 10.126], [7.421, 2.057, 11.108], [3.721, 1.206, 11.004], [7.414, 4.981, 6.875], [8.276, 8.149, 10.544], [8.579, 6.471, 10.447], [7.193, 6.696, 20.118], [1.98, 7.906, 20.594], [9.176, 9.193, 18.814], [3.764, 7.978, 18.636], [0.362, 10.078, 19.883], [7.066, 8.356, 18.69], [8.817, 8.124, 16.89], [9.864, 1.703, 15.564], [3.824, 2.804, 18.585], [5.512, 2.783, 20.759], [1.957, 9.657, 24.332], [0.292, 7.86, 18.597], [1.955, 2.973, 22.806], [9.014, 4.243, 18.495], [5.454, 8.222, 22.812], [0.235, 8.346, 16.108], [3.705, 6.819, 22.326], [3.301, 5.311, 18.442], [8.956, 9.653, 24.336], [7.205, 9.341, 22.519], [1.954, 1.597, 24.278], [8.96, 8.05, 20.577], [-0.13, 2.565, 18.607], [3.707, 0.308, 23.903], [1.953, 9.237, 18.841], [3.876, 1.624, 20.15], [1.956, 6.847, 24.281], [0.205, 9.34, 22.516], [0.208, 6.82, 22.325], [7.413, 5.769, 18.206], [0.205, 4.09, 22.513], [5.455, 2.974, 22.806], [7.206, 0.306, 23.904], [1.953, 4.406, 24.333], [7.204, 6.821, 22.325], [1.961, 5.288, 20.545], [3.704, 1.57, 22.322], [7.206, 5.557, 23.905], [0.208, 1.569, 22.32], [8.956, 2.973, 22.806], [8.904, 5.513, 20.23], [5.457, 4.402, 24.335], [1.919, 2.471, 20.501], [3.705, 5.557, 23.907], [7.207, 1.569, 22.322], [5.243, 9.316, 19.158], [0.206, 5.556, 23.904], [8.956, 6.844, 24.279], [-0.01, 1.458, 20.202], [3.706, 4.091, 22.518], [3.482, 10.2, 19.915], [8.956, 8.223, 22.81], [-0.208, 10.148, 17.316], [3.709, 9.343, 22.515], [8.956, 1.593, 24.275], [4.791, 9.95, 17.252], [1.957, 8.223, 22.809], [1.965, 3.894, 18.848], [0.206, 0.308, 23.902], [5.463, 8.041, 20.725], [3.625, 6.48, 20.134], [8.481, 0.494, 19.658], [5.455, 9.651, 24.34], [8.912, 2.773, 20.738], [8.956, 4.404, 24.333], [7.241, 3.043, 18.696], [6.483, 4.43, 14.416], [5.156, 6.636, 17.058], [0.267, 6.521, 20.181], [5.457, 1.591, 24.273], [7.206, 4.091, 22.516], [5.453, 6.842, 24.281], [2.476, 10.53, 13.959], [2.441, 4.704, 14.963], [5.298, 1.102, 15.72], [7.107, 7.215, 16.69], [1.446, 3.211, 16.837], [5.327, 4.48, 17.963], [1.135, 9.724, 12.732], [4.14, 8.169, 16.368], [1.055, 10.12, 15.26], [3.34, 7.193, 14.93], [2.467, 1.541, 15.114], [0.584, 4.602, 15.71], [9.39, 4.293, 16.582], [3.894, 9.721, 14.814], [7.208, 1.904, 20.176], [0.641, 6.375, 16.09], [0.985, 1.195, 16.53], [2.016, 0.711, 18.013], [9.197, 10.463, 13.58], [5.746, 3.334, 15.975], [0.349, 5.146, 18.642], [7.377, 5.833, 15.581], [5.821, 0.658, 19.632], [-0.139, 4.372, 13.97], [2.222, 8.588, 16.874], [5.474, 5.582, 20.022]]}, "run_times": ["melt and quench of 2 cells with the learned potential PET-MAD, 64 runs (170 atoms): 2,291 to 6,774 s each on 4 vCPUs (AMD EPYC, Intel Xeon).", "r²SCAN relaxation, 128 runs (170 atoms): 118 to 1,296 s each on 16 vCPUs (AMD EPYC, Intel Xeon).", "HSE06 single point, 4 runs (170 atoms): 442 to 1,157 s each on 16 vCPUs (AMD EPYC)."]}